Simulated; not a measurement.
{"material": "amorphous Ga₂Zr₂O₇ on GaN", "family": "amorphous insulators on GaN and silicon carbide", "design": {"channel": "GaN", "host": "Zr", "guest": "Ga", "share": 0.5, "nitrogen": 0}, "what": "one cell of amorphous Ga₂Zr₂O₇", "formula": "Ga20Zr20O70", "method": "Quenched from the melt with the learned potential PET-MAD, which also gave the vibrations, and relaxed with its cell in r²SCAN (our DFT code). The gap with vibrations is from one snapshot, so its difference from the gap at rest is noisy. A gap is at Γ. It passes over one filled level for every 20 anions, and up to as many empty ones that are spread over fewer than ten atoms. The optical permittivity is from r²SCAN in VASP.", "check_against_measurements": {"summary": "Barriers for holes were compared with 18 photoemission values from three groups, mostly of simple oxides on GaN. A change of insulator within one group's values was 0.63 eV off, against 1.03 eV for predicting no change, but among the metal oxides alone it was hardly better than predicting no change. Barriers for electrons failed the same check (1.6 eV off, no better than no change), and oxynitrides, the interface's own dipole and the other properties are unchecked.", "properties": {"barrier for holes": {"bar": "missed, with an error in a change of 0.63 eV, where 0.5 was allowed and predicting no change gives 1.03", "least_change_taken_as_resolved": "0.65 eV"}}, "failed": {"barrier for electrons": "an error in a change of 1.63 eV, against a bar of 0.50 and 1.60 for predicting no change"}}, "known_limit": "Against 12 measured cases on GaN and SiC, ten of this method's conduction edges were within about 0.8 eV, as often high as low. MgO's was about 3 eV too low, and that of an oxide of Al and Ti 1.5 eV too high. So a change in the barrier for electrons between insulators was no better than predicting none.", "caveats": ["By our own rule, a cell is partly crystallised if its cations' strongest Bragg peak is over half a perfect crystal's. Glassy ones have 0.15 to 0.4 of it, and some lie between.", "The hybrid's gaps of these glasses can miss those of real films by about 2 eV either way. Silica's is 9.9 eV against a measured 8.9 (Afanas'ev and Stesmans, 2000), and MgO's barriers on GaN are 2.3 eV for holes and 0.1 for electrons, against a measured 1.2 and 2.8 (Supardan and colleagues, 2019)."], "quench_ps": 14.1, "partly_crystallised": false, "density_g_cm3": 4.943, "optical_permittivity_zz": 3.713, "gap_ev": {"r2scan": 3.851, "hse06": 4.972, "dielectric_dependent_pbe0": 5.912, "dielectric_dependent_pbe0_with_vibrations": 5.657}, "cations": {"Ga": {"anions_around": 4.45, "median_bond_angstrom": 1.886}, "Zr": {"anions_around": 6.25, "median_bond_angstrom": 2.117}}, "largest_force_left_ev_angstrom": 0.041, "structure_from_learned_potential": {"lattice_angstrom": [[11.351, 0.0, 0.0], [0.0, 11.351, 0.0], [0.0, 0.0, 11.351]], "sites_fractional": [["O", 0.4251, 0.3182, 0.4146], ["O", 0.3741, 0.156, 0.9847], ["O", 0.1432, 0.7365, 0.1035], ["O", 0.2338, 0.986, 0.1719], ["O", 0.3637, 0.2735, 0.7246], ["Ga", 0.6918, 0.441, 0.2301], ["O", 0.3653, 0.1816, 0.1998], ["O", 0.7894, 0.8108, 0.7365], ["O", 0.8198, 0.1405, 0.7056], ["Zr", 0.8916, 0.6639, 0.3626], ["O", 0.7641, 0.3803, 0.8379], ["Ga", 0.3806, 0.6262, 0.6044], ["O", 0.1004, 0.1784, 0.0562], ["O", 0.9996, 0.2159, 0.3861], ["Ga", 0.1809, 0.6993, 0.2561], ["O", 0.7466, 0.2119, 0.4717], ["Ga", 0.694, 0.9022, 0.977], ["Zr", 0.055, 0.3434, 0.9739], ["Ga", 0.0103, 0.6089, 0.0456], ["Zr", 0.6916, 0.905, 0.3256], ["Ga", 0.9347, 0.448, 0.6873], ["O", 0.8224, 0.7991, 0.9783], ["O", 0.7435, 0.5801, 0.2986], ["Ga", 0.8653, 0.8282, 0.1371], ["O", 0.4918, 0.1483, 0.5539], ["O", 0.6026, 0.0539, 0.3632], ["O", 0.3627, 0.0189, 0.7593], ["O", 0.0279, 0.3839, 0.8042], ["O", 0.5539, 0.8518, 0.9193], ["O", 0.7375, 0.7202, 0.47], ["O", 0.8637, 0.8407, 0.3077], ["Ga", 0.1313, 0.8935, 0.0849], ["O", 0.9505, 0.7609, 0.5179], ["O", 0.8128, 0.0636, 0.274], ["O", 0.7128, 0.5985, 0.8885], ["O", 0.2338, 0.9457, 0.5836], ["Zr", 0.9743, 0.0664, 0.9594], ["Zr", 0.4387, 0.7309, 0.8691], ["Zr", 0.4456, 0.1494, 0.3576], ["O", 0.9141, 0.3191, 0.5953], ["Zr", 0.7403, 0.199, 0.8543], ["O", 0.1352, 0.4992, 0.0493], ["O", 0.216, 0.3261, 0.9048], ["O", 0.1379, 0.2589, 0.6145], ["O", 0.4264, 0.7858, 0.5653], ["Zr", 0.4541, 0.162, 0.8247], ["O", 0.0786, 0.5203, 0.6361], ["Ga", 0.9848, 0.1758, 0.6583], ["Zr", 0.6585, 0.5043, 0.7307], ["O", 0.5802, 0.2306, 0.9449], ["O", 0.5929, 0.9362, 0.593], ["O", 0.3413, 0.4644, 0.6103], ["O", 0.9059, 0.2281, 0.9484], ["Zr", 0.9411, 0.0332, 0.3985], ["Ga", 0.2522, 0.1295, 0.0901], ["O", 0.3783, 0.4083, 0.1322], ["Zr", 0.2117, 0.3836, 0.7396], ["Zr", 0.6822, 0.0883, 0.5911], ["Ga", 0.2355, 0.9856, 0.3389], ["O", 0.2837, 0.585, 0.223], ["O", 0.9949, 0.6571, 0.882], ["O", 0.0747, 0.8333, 0.7023], ["Zr", 0.1413, 0.6684, 0.7619], ["Zr", 0.4885, 0.2753, 0.0912], ["O", 0.555, 0.7778, 0.3333], ["Zr", 0.4691, 0.3418, 0.5907], ["O", 0.0859, 0.656, 0.3804], ["O", 0.4963, 0.6219, 0.7368], ["O", 0.195, 0.4076, 0.4029], ["Zr", 0.1211, 0.8175, 0.5205], ["Ga", 0.4108, 0.7917, 0.4014], ["O", 0.6523, 0.4145, 0.0783], ["O", 0.5894, 0.4989, 0.5539], ["Ga", 0.7656, 0.4675, 0.9752], ["O", 0.7913, 0.9608, 0.494], ["O", 1.0, 0.0501, 0.5585], ["O", 0.3944, 0.9706, 0.4022], ["Ga", 0.8101, 0.8176, 0.5831], ["Ga", 0.0925, 0.5141, 0.4719], ["Zr", 0.1822, 0.9607, 0.763], ["Ga", 0.7153, 0.1841, 0.3102], ["Ga", 0.1484, 0.2505, 0.4515], ["Ga", 0.2929, 0.5339, 0.0632], ["O", 0.4098, 0.6096, 0.4283], ["O", 0.0505, 0.0921, 0.7919], ["O", 0.5914, 0.3359, 0.7149], ["O", 0.9162, 0.4697, 0.0316], ["Ga", 0.8795, 0.3266, 0.4333], ["O", 0.9368, 0.4873, 0.4232], ["O", 0.7027, 0.8877, 0.1467], ["Zr", 0.6034, 0.6125, 0.4142], ["O", 0.3975, 0.6328, 0.9994], ["O", 0.2593, 0.8069, 0.3499], ["O", 0.1443, 0.9634, 0.9418], ["O", 0.2756, 0.7916, 0.8154], ["Ga", 0.8356, 0.7049, 0.8452], ["O", 0.5459, 0.483, 0.2972], ["O", 0.932, 0.6772, 0.1735], ["O", 0.793, 0.3318, 0.2887], ["O", 0.084, 0.931, 0.369], ["Zr", 0.4238, 0.9694, 0.5926], ["O", 0.8183, 0.556, 0.679], ["O", 0.5774, 0.2336, 0.2357], ["Zr", 0.3688, 0.4635, 0.3205], ["O", 0.6084, 0.1, 0.7629], ["O", 0.9771, 0.9456, 0.103], ["O", 0.2482, 0.5473, 0.8136], ["O", 0.2525, 0.1407, 0.3954], ["O", 0.22, 0.6835, 0.5911], ["O", 0.7852, 0.0384, 0.9445]]}, "structure_after_r2scan": {"lattice_angstrom": [[11.328, -0.177, 0.003], [-0.177, 11.307, -0.038], [0.003, -0.038, 11.382]], "sites_fractional": [["O", 0.4161, 0.3215, 0.4159], ["O", 0.3708, 0.1761, 0.9781], ["O", 0.1426, 0.735, 0.1033], ["O", 0.2347, 0.9872, 0.1688], ["O", 0.3453, 0.2649, 0.7129], ["Ga", 0.6885, 0.4351, 0.2346], ["O", 0.3798, 0.1701, 0.1949], ["O", 0.7938, 0.8095, 0.7375], ["O", 0.8247, 0.1346, 0.7081], ["Zr", 0.8925, 0.6629, 0.3648], ["O", 0.7597, 0.3695, 0.8323], ["Ga", 0.373, 0.63, 0.6017], ["O", 0.1063, 0.1797, 0.0554], ["O", 0.9998, 0.2166, 0.3864], ["Ga", 0.183, 0.6986, 0.2546], ["O", 0.7497, 0.211, 0.4686], ["Ga", 0.6979, 0.8863, 0.9673], ["Zr", 0.0556, 0.3436, 0.9772], ["Ga", 0.0081, 0.6075, 0.0456], ["Zr", 0.6926, 0.911, 0.3114], ["Ga", 0.9289, 0.4429, 0.6973], ["O", 0.8219, 0.7823, 0.9749], ["O", 0.7423, 0.5775, 0.3026], ["Ga", 0.8633, 0.8189, 0.1332], ["O", 0.4981, 0.1548, 0.5501], ["O", 0.602, 0.0557, 0.3492], ["O", 0.3692, 0.0276, 0.7616], ["O", 0.0268, 0.3722, 0.8053], ["O", 0.5534, 0.8428, 0.9121], ["O", 0.7441, 0.7025, 0.4845], ["O", 0.859, 0.8387, 0.3044], ["Ga", 0.1311, 0.8915, 0.0839], ["O", 0.9523, 0.7715, 0.5136], ["O", 0.8171, 0.0653, 0.2716], ["O", 0.7006, 0.5912, 0.8915], ["O", 0.2352, 0.9539, 0.5853], ["Zr", 0.9795, 0.0619, 0.9587], ["Zr", 0.4318, 0.7236, 0.8656], ["Zr", 0.4492, 0.154, 0.3585], ["O", 0.9096, 0.3188, 0.5976], ["Zr", 0.7458, 0.1866, 0.8621], ["O", 0.1309, 0.4991, 0.0572], ["O", 0.2196, 0.3452, 0.9087], ["O", 0.1332, 0.263, 0.6107], ["O", 0.417, 0.7933, 0.5668], ["Zr", 0.4562, 0.1815, 0.8221], ["O", 0.0734, 0.5198, 0.6439], ["Ga", 0.9873, 0.1759, 0.6589], ["Zr", 0.6469, 0.5047, 0.7367], ["O", 0.59, 0.216, 0.9562], ["O", 0.5921, 0.9414, 0.5976], ["O", 0.3348, 0.4653, 0.6079], ["O", 0.9076, 0.2214, 0.9559], ["Zr", 0.9431, 0.0311, 0.398], ["Ga", 0.2572, 0.1311, 0.0869], ["O", 0.3725, 0.4017, 0.1375], ["Zr", 0.2091, 0.3867, 0.7398], ["Zr", 0.6889, 0.0902, 0.5906], ["Ga", 0.2394, 0.9877, 0.3344], ["O", 0.2885, 0.5889, 0.2219], ["O", 0.9981, 0.654, 0.8821], ["O", 0.0788, 0.8339, 0.7005], ["Zr", 0.1372, 0.6703, 0.7598], ["Zr", 0.4957, 0.2786, 0.0934], ["O", 0.5627, 0.7791, 0.345], ["Zr", 0.4588, 0.3445, 0.5912], ["O", 0.0853, 0.6588, 0.3783], ["O", 0.4955, 0.6257, 0.7274], ["O", 0.1924, 0.4146, 0.4043], ["Zr", 0.1239, 0.8227, 0.5182], ["Ga", 0.4143, 0.7956, 0.4034], ["O", 0.6489, 0.4132, 0.0802], ["O", 0.5944, 0.4837, 0.5572], ["Ga", 0.7607, 0.4601, 0.9707], ["O", 0.7881, 0.9583, 0.4895], ["O", 0.9999, 0.0494, 0.5573], ["O", 0.3958, 0.9763, 0.4035], ["Ga", 0.8111, 0.8194, 0.5833], ["Ga", 0.0958, 0.5229, 0.4798], ["Zr", 0.188, 0.9642, 0.7648], ["Ga", 0.7207, 0.1859, 0.3071], ["Ga", 0.1501, 0.2537, 0.4492], ["Ga", 0.292, 0.525, 0.064], ["O", 0.4137, 0.6107, 0.433], ["O", 0.0551, 0.092, 0.7921], ["O", 0.5462, 0.3563, 0.7502], ["O", 0.9127, 0.4661, 0.0234], ["Ga", 0.8835, 0.3287, 0.4347], ["O", 0.9382, 0.4912, 0.4301], ["O", 0.7022, 0.8823, 0.1372], ["Zr", 0.6057, 0.6091, 0.4198], ["O", 0.3985, 0.6228, 0.9967], ["O", 0.2635, 0.8088, 0.3481], ["O", 0.1474, 0.9643, 0.9427], ["O", 0.2753, 0.7962, 0.8132], ["Ga", 0.836, 0.6913, 0.8354], ["O", 0.5435, 0.4838, 0.2988], ["O", 0.9292, 0.6718, 0.174], ["O", 0.8008, 0.3351, 0.2867], ["O", 0.0872, 0.9331, 0.3679], ["Zr", 0.4247, 0.9769, 0.5955], ["O", 0.8231, 0.5603, 0.7024], ["O", 0.5829, 0.2501, 0.245], ["Zr", 0.3649, 0.4651, 0.3198], ["O", 0.6085, 0.1194, 0.7551], ["O", 0.9766, 0.9388, 0.0983], ["O", 0.2542, 0.5581, 0.8041], ["O", 0.2528, 0.1456, 0.3886], ["O", 0.2121, 0.6786, 0.5811], ["O", 0.7917, 0.0243, 0.9382]]}, "run_times": ["r²SCAN and HSE06 on the channel's crystal in our DFT code (4 atoms): 11 s on 16 vCPUs (Intel Xeon).", "melt, quench and vibrations of the glass with PET-MAD, 6 runs (110 atoms): 1,661 to 1,994 s each on 4 vCPUs (AMD EPYC).", "r²SCAN relaxation of the glass in our DFT code, 6 runs (110 atoms): 145 to 671 s each on 16 vCPUs (AMD EPYC, Intel Xeon).", "levels of the glass in our DFT code, once with HSE06 and twice with dielectric-dependent PBE0, 6 runs (110 atoms): 253 to 833 s each on 16 vCPUs (AMD EPYC, Intel Xeon).", "melt and quench of the insulator on the channel with PET-MAD, 10 runs (287 atoms): 957 to 2,162 s each on 16 vCPUs (AMD EPYC).", "r²SCAN relaxation of the stack in our DFT code, 10 runs (377 atoms): 324 to 609 s each on 16 vCPUs (AMD EPYC, Intel Xeon)."]}